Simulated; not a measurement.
{"formula": "ScIn(BO3)2", "space_group": "R-3", "property": "Seebeck coefficient against doping and temperature", "of": {"carriers": "holes"}, "method": {"name": "Boltzmann equation at a constant relaxation time, on HSE06's bands with spin–orbit coupling, as our own script fitted them to its levels and r²SCAN's", "program": "The DFT code and BoltzTraP2 26.3.1", "known_error": "In our only tests with gaps over 1 eV in r²SCAN, on three oxides and TiCoSb, whose gaps reach 2.2 eV, it fell short of all 14 measured coefficients, typically by a third."}, "notes": ["BoltzTraP2 interpolated the bands from 279 k-points that symmetry leaves distinct, and misses further points near the edges by about 1 meV.", "Each mass is that of one parabolic band with as many holes and the same conductivity or Seebeck coefficient.", "The values without an axis are for grains of all orientations side by side.", "While one sign of carrier conducts, the coefficient depends on how the relaxation time changes with energy, and not on its length. The second set of values has scattering in proportion to the density of states, which in doped crystals missed measurements by more, nearly always falling short, and sometimes had the wrong sign.", "Doping only moves the Fermi level in the static crystal's bands, which is crude at 10²¹ per cm³. Phonon drag and polarons are left out, and whether the crystal can be so doped or so heated isn't calculated.", "The remaining notes are on the crystal's structure and ground state.", "The gap in r²SCAN is typically 20 to 30% too narrow, by our tests."], "caution": "Some of these results are doubtful; see the notes after them.", "values": {"net_doping_per_cm3": [1e+18, 1e+19, 1e+20, 1e+21], "seebeck_coefficient_microvolt_per_K": {"300 K": [677, 479, 284, 116], "600 K": [768, 570, 373, 184], "900 K": [816, 617, 419, 225]}, "seebeck_coefficient_with_scattering_by_density_of_states_microvolt_per_K": {"300 K": [619, 421, 229, 68], "600 K": [708, 510, 313, 129], "900 K": [760, 562, 364, 173]}, "seebeck_coefficient_by_axis_microvolt_per_K": {"a": {"300 K": [678, 480, 285, 117], "600 K": [770, 571, 374, 186], "900 K": [817, 619, 421, 227]}, "c": {"300 K": [674, 476, 281, 111], "600 K": [761, 563, 366, 177], "900 K": [809, 610, 412, 219]}}, "conductivity_over_relaxation_time_1e18_per_ohm_m_s": {"300 K": [0.017, 0.17, 1.7, 16], "600 K": [0.015, 0.15, 1.4, 14], "900 K": [0.012, 0.12, 1.2, 11]}, "conductivity_over_relaxation_time_by_axis_1e18_per_ohm_m_s": {"a": {"300 K": [0.021, 0.21, 2.0, 19], "600 K": [0.018, 0.18, 1.8, 17], "900 K": [0.015, 0.15, 1.5, 14]}, "c": {"300 K": [0.0097, 0.097, 0.96, 8.7], "600 K": [0.008, 0.08, 0.79, 7.3], "900 K": [0.0065, 0.065, 0.64, 6.0]}}, "fermi_level_below_the_valence_band_top_eV": {"300 K": [-0.14, -0.08, -0.02, 0.08], "600 K": [-0.34, -0.22, -0.1, 0.04], "900 K": [-0.56, -0.38, -0.2, -0.01]}, "conductivity_mass_in_electron_masses": {"300 K": [1.7, 1.7, 1.7, 1.8], "600 K": [1.9, 1.9, 1.9, 2.1], "900 K": [2.3, 2.3, 2.3, 2.5]}, "seebeck_mass_in_electron_masses": {"300 K": [4.2, 4.2, 4.2, 4.3], "600 K": [4.2, 4.2, 4.2, 4.2], "900 K": [4.0, 4.0, 4.0, 4.0]}, "highest_power_factor_over_relaxation_time_1e10_W_per_m_K2_s": {"300 K": 21, "600 K": 46, "900 K": 58}, "doping_at_that_power_factor_per_cm3": {"300 K": 7e+20, "600 K": 1e+21, "900 K": 1e+21}, "seebeck_coefficient_at_that_power_factor_microvolt_per_K": {"300 K": 137, "600 K": 184, "900 K": 225}, "gap_of_these_bands_eV": 5.98}, "structure": {"cell": {"a": 4.804, "c": 15.387}, "sites": [["Sc", "3a", 0, 0, 0], ["In", "3b", 0, 0, 0.5], ["B", "6c", 0, 0, 0.2503], ["O", "18f", 0.0084, 0.2907, 0.7493]], "relaxed_in": "r²SCAN", "starting_structure": "a calculated one, made by putting other elements into a structure from the Materials Project or the Crystallography Open Database and relaxing it with the learned potential PET-OMat"}, "ground_state": {"method": "r²SCAN", "program": "dft", "energy_above_hull_meV_per_atom": 0, "magnetic_order": "none"}, "notes_on_the_results": {"notes": ["The bands are r²SCAN's, corrected by a fit to HSE06's own levels at 73 k-points. Near the edges the fit misses a point that is left out of it by about 10 meV, on average.", "The bands have a gap of 5.98 eV, against a gap of 4.84 eV in r²SCAN with spin–orbit coupling.", "Within 0.3 eV of their top, the valence bands have maxima at the zone-boundary point k = (0.5, 0, 0.5) (3 valleys) and at a point near k = (0.33, 0.32, 0.01) (6 valleys, 0.24 eV lower). Here k is in the reciprocal axes of the conventional cell. Valleys with a barrier of under 15 meV between them count as one.", "The highest power factor is sought among the dopings of 10¹⁷ to 10²¹ per cm³ that give the coefficient the carriers' own sign, and leave the Fermi level within 0.5 eV of the gap. At 600 and 900 K it is still rising at one of those limits."]}, "run_times": {"this_property": ["r²SCAN+SOC single point with band energies, 5 runs (10 atoms, 100 k-points): from 7 s (bands at 14 k-points) to 13 s (bands at 117 k-points) on 16 vCPUs (AMD EPYC), summing to 49 s.", "r²SCAN+SOC single point with band energies (10 atoms, 100 k-points, bands at 3 k-points): 9 s on 4 vCPUs (AMD EPYC).", "Gaussian-process model of a hybrid's correction to the bands, 4 runs: 1 to 2 s each on 4 vCPUs (AMD EPYC), summing to 6 s.", "HSE06+SOC single point with band energies, 3 runs (10 atoms, 4×4×4 k-mesh, light settings): from 45 s (bands at 18 k-points) to 58 s (bands at 23 k-points) on 16 vCPUs (AMD EPYC), summing to 2.5 min.", "BoltzTraP2, band interpolation and Boltzmann transport (10 atoms, 9 bands, 279 irreducible k-points): 5 s on 4 vCPUs (AMD EPYC).", "BoltzTraP2, band interpolation and search for valleys (10 atoms, 9 bands, 279 irreducible k-points): 2 s on 4 vCPUs (AMD EPYC).", "Together these used 55 vCPU-minutes."]}}